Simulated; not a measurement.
{"formula": "Ca6GaN5", "space_group": "P6_3/mcm", "property": "point defect", "of": {"defect": "Ga on Ca's site"}, "method": {"name": "r²SCAN supercell at one k-point, searched from several starting structures in PBEsol, corrected for its size, and set against HSE06's band edges", "program": "VASP 6.6.1, with our DFT code for the band edges and the permittivity, and pydefect 0.10.1 for the correction"}, "notes": ["Charges from +1 to −1 were calculated, in a supercell of 72 atoms whose images lie 10.9 Å apart. There, at one mean-value k-point, away from Γ, VASP relaxed eleven defect structures with PBEsol, and then, with r²SCAN, the best at each charge that the defect held. A relaxation stops, often at its first step in the second functional, once it is predicted to gain under 4 meV more in the first or 8 meV in the second, and that gain is counted. One that runs out of steps may have up to 50 meV left. The size correction (after Kumagai and Oba) uses a static permittivity of 13.4 to 14.7 by axis.", "Only the nearest neighbours are listed, so longer bonds may be left out."], "structure": {"cell": {"a": 6.287, "c": 12.131}, "sites": [["Ca", "12k", 0.4099, 0, 0.1228], ["Ga", "2a", 0, 0, 0.25], ["N", "4d", "1/3", "2/3", 0], ["N", "6g", 0.7036, 0, 0.25]], "relaxed_in": "r²SCAN", "starting_structure": "a calculated one from the Materials Project"}, "values": {"host_band_gap_eV": 1.63, "stable_charges": [1, 0], "transition_levels": [{"charges": "+1/0", "above_valence_band_eV": 1.6, "below_conduction_band_eV": 0.03, "kind": "shallow donor"}], "formation_energy_with_fermi_level_at_valence_band_top_eV": {"+1": -0.54, "0": 1.07, "-1": 3.36}, "formation_energy_with_fermi_level_in_mid_gap_eV": 0.28, "growth_for_these_energies": {"favours_the_defect": "most", "chemical_potentials_from_elements_at_0_K_eV": {"Ga": -0.59, "Ca": -0.85}, "in_equilibrium_with": ["solid Ca₃GaN₃ from the Materials Project", "solid Ca₅Ga₂N₄ from the Materials Project"]}, "opposite_growth": {"chemical_potentials_from_elements_at_0_K_eV": {"Ga": -1.15, "Ca": -0.9}, "in_equilibrium_with": ["N₂ gas at 1000 K and 1 bar", "solid Ca₃N₂ from the Materials Project"], "adds_to_formation_energy_eV": 0.5}}, "ground_state": {"method": "r²SCAN", "program": "our DFT code", "energy_above_hull_meV_per_atom": 0, "magnetic_order": "none"}, "notes_on_the_results": {"notes": ["Aligned by the mean electrostatic potential, HSE06's valence-band top lies 0.47 eV below r²SCAN's, and its conduction-band bottom 0.10 eV above r²SCAN's, whose gap is 1.06 eV with the supercell's settings. Unless it is said below, a deep level stays put while those edges move, so its depth changes by that edge's shift.", "The level (+1/0) is shallow: no deeper state of its electron was found by a search that began in PBEsol, and a hydrogen-like model with a calculated band mass of 0.39 free-electron masses binds it by roughly 0.026 eV. No negative state was found to be stable in the gap (though the crossing (+1/−1) lies only 0.32 eV inside the conduction band).", "At a charge of +1, it has 3 N at 1.89 to 1.95 Å, where Ca had 5 N at 2.41 to 2.77 Å (of which 2 N are now 3.71 Å away), and lies 0.9 Å off the site.", "At a charge of −1 it or the atoms near it can rearrange, but the best such structure that was found misses being stable by 0.66 eV where it comes nearest: it has 2 N at 1.97 Å, where Ca had 5 N at 2.41 to 2.77 Å (of which 3 N are now 3.43 to 3.56 Å away), and lies 1.1 Å off the site.", "N₂ is taken as no richer than at 1000 K and 1 bar, and all else is at 0 K. With the Fermi level less than 0.54 eV above the valence-band top its energy is below zero, so it would form until it had pushed the Fermi level back.", "The remaining notes are on the crystal's structure and ground state.", "At its size, the gap in r²SCAN is typically 20 to 40% too narrow, by our tests, and can be under half the real one."], "on_the_method": {"known_error": "This sort of defect wasn't checked systematically, but donors' levels deeper than 0.1 eV were 0.4 eV from measured ones on average, and anion vacancies' 0.6 eV; formation energies were 0.5 eV off for Schottky and Frenkel pairs, nearly all in halides, and a like calculation of neutral oxygen vacancies was 0.8 eV off."}}, "run_times": {"this_property": ["Our DFT code, r²SCAN single point (24 atoms, 32 k-points): 11 s on 4 vCPUs (AMD EPYC).", "Our DFT code, HSE06 single point with band energies (24 atoms, 75 k-points, bands at 1 k-point): 2.5 min on 16 vCPUs (AMD EPYC).", "Our DFT code, r²SCAN single point with band energies (24 atoms, 75 k-points, bands at 4 k-points): 15 s on 4 vCPUs (AMD EPYC).", "Our DFT code, r²SCAN DFPT Γ-point phonons, permittivity and Born charges with their ground state (24 atoms, 75 k-points, further k-points of its own for the field's response): 82 s on 16 vCPUs (AMD EPYC).", "pydefect, finite-size charge corrections, 10 runs: 2 to 3 s each on 4 vCPUs (AMD EPYC), summing to 21 s.", "Its runs, timed or not, include those on the perfect crystal, and any on an element, but not those behind its hull of competing phases."]}}